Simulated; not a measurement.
{"formula": "ScZn8", "space_group": "I4/mmm", "property": "orbital make-up of the electronic states", "method": {"name": "r²SCAN, with Löwdin's projections of the states", "program": "our DFT code", "known_error": "In our tests on 61 crystals, our DFT code and VASP agreed within 0.05 eV on a centre and 1 point on a share nine times in ten, but another choice of orbitals often changes a share by 10 to 60% of itself, and typically moves a centre by 0.1 eV, or by 0.3 for an early metal's d and 0.7 for a metal's p."}, "notes": ["Our DFT code projects the states on free atoms' orbitals, made orthogonal by Löwdin's method, and our own script averages over energy, so counts and shares are approximate.", "A shell's centre is the mean energy of the middle 80% of its filled states, over all its element's atoms, and its marks are the means around their 10% and 90% points. Its count includes its share of the bonds, so a formally empty shell has one too.", "In our tests against measurement (in arXiv:1505.05245 and arXiv:2007.11150), r²SCAN put the d states of Zn and Cd 1.6 to 3.2 eV too high.", "Energies are from the Fermi level, and states are counted down to −17 eV. A shell may have gaps between its marks, so its centre is a mean and needn't be a level. Weight in a distant band can pull a mark far out, and the centre too.", "Densities of states are of both spins, and are converged to about 5%, except beside narrow peaks and in dips. Those at the Fermi level are averaged over about 0.1 eV, so beside a steep edge they take in its tail.", "The d shell of Sc is wide enough to take in part of the neighbours' states, so its weight in the filled states and at the Fermi level can be too high."], "caution": "Some of these results are doubtful; see the notes after them.", "structure": {"cell": {"a": 8.23, "c": 4.004}, "sites": [["Sc", "2a", 0, 0, 0], ["Zn", "8h", 0.3249, 0.3249, 0], ["Zn", "8i", 0.3416, 0, 0]], "relaxed_in": "r²SCAN", "starting_structure": "a calculated one from the Alexandria database"}, "values": {"filled_shells": {"Sc 3d": {"electrons_per_atom": 2.6, "centre_eV": -1.86, "lower_mark_eV": -6.0, "upper_mark_eV": -0.4}, "Zn 3d": {"electrons_per_atom": 10.0, "centre_eV": -7.85, "lower_mark_eV": -8.5, "upper_mark_eV": -7.3}}, "states_at_the_fermi_level_per_eV_per_atom": 0.31, "mean_states_per_eV_per_atom_in_ranges_from_the_fermi_level": {"−1.5 to 0 eV": 0.31, "−0.3 to 0 eV": 0.24, "0 to 0.3 eV": 0.37, "0 to 1.5 eV": 0.36}, "shares_at_the_fermi_level_percent": {"Sc 3d": 31, "Zn 3d": 2, "the rest": 67}, "states_at_the_fermi_level_per_eV_per_atom_of_its_element": {"Sc 3d": 0.86, "Zn 3d": 0.008}}, "ground_state": {"method": "r²SCAN", "program": "our DFT code", "energy_above_hull_meV_per_atom": 89, "magnetic_order": "none"}, "notes_on_the_results": {"notes": ["Within 1.5 eV of the Fermi level the density of states, per eV and atom and averaged over about 0.1 eV, is highest (0.41) at +0.75 eV. Within 1.5 eV of the Fermi level it is lowest (0.21) at −0.25 eV.", "The rest of the states lies in shells that aren't named, such as most elements' outer s, or in no orbital, as between the atoms. At the Fermi level it is so large that the named shells are a poor description. Most metals' empty p shells aren't projected on, so their neighbours' counts and shares take in part of that weight."]}, "run_times": {"this_property": ["Our DFT code, r²SCAN single point with density of states (9 atoms, 10×10×10 k-mesh, 18×18×18 k-mesh for the density of states): 23 s on 16 vCPUs (AMD EPYC)."]}}